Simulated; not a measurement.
{"formula": "V5NiPt4", "space_group": "P4/mmm", "property": "plasma frequency and Fermi velocity", "method": {"name": "r²SCAN", "program": "The DFT code and BoltzTraP2 26.3.1", "known_error": "In our tests on 28 metals, its plasma frequencies missed the measured ones by 13% in the median and were mostly too high, most of all in the magnets Fe and FeSn, at 1.7 and 2.6 times the measured."}, "notes": ["BoltzTraP2 interpolated the bands from 1296 irreducible k-points. The sums over the Fermi surface are at 300 K, without spin–orbit coupling. The plasma frequency is Drude's, unscreened. All electrons are taken to have one mean free path λ, which isn't calculated. Correlations that make electrons heavier are left out.", "These are the figures of the magnetic order that is given, and can change much with that order.", "The remaining notes are on the crystal's structure and ground state.", "r²SCAN can give a metal moments that are too large, or that the real one lacks, and can choose the wrong order."], "structure": {"cell": {"a": 2.691, "c": 19.024}, "sites": [["V", "1a", 0, 0, 0], ["V", "2g", 0, 0, 0.2048], ["V", "2g", 0, 0, 0.4097], ["Ni", "1d", 0.5, 0.5, 0.5], ["Pt", "2h", 0.5, 0.5, 0.1023], ["Pt", "2h", 0.5, 0.5, 0.3061]], "relaxed_in": "r²SCAN", "starting_structure": "a calculated one from the Alexandria database"}, "values": {"plasma_frequency_eV": 4.09, "rms_fermi_velocity_1e5_m_per_s": 3.6, "resistivity_times_mean_free_path_1e-16_ohm_m2": 11.8, "lowest_plasma_frequency_eV": 3.92, "highest_plasma_frequency_eV": 4.17, "resistivity_times_mean_free_path_along_best_axis_1e-16_ohm_m2": 10.9, "resistivity_times_mean_free_path_along_worst_axis_1e-16_ohm_m2": 14.2, "spin_polarisation_of_current_percent": 5}, "ground_state": {"method": "r²SCAN", "program": "dft", "energy_above_hull_meV_per_atom": 66, "magnetic_order": "ferrimagnetic"}, "notes_on_the_results": {"notes": ["The plasma frequency is 4.17 eV in the ab plane and 3.92 along c, with a root mean square of 4.09.", "The resistivity times λ is 10.9 × 10⁻¹⁶ Ω m² in the ab plane and 14.2 along c, with a harmonic mean of 11.8.", "The mean plasma frequency is 2.97 eV for the majority spin and 2.81 eV for the minority spin, which add in squares. In these sums the two spins have 0.35 and 0.33 states per eV and atom, with root-mean-square velocities of 3.64 and 3.56 × 10⁵ m/s. With one relaxation time, the current's spin polarisation is 5%, in favour of the majority spin."]}, "run_times": {"this_property": ["r²SCAN single point with band energies, 13 runs (20 atoms, 324 k-points, spin-polarised): from 39 s (bands at 44 k-points) to 2.2 min (bands at 320 k-points) on 16 vCPUs (AMD EPYC), summing to 19 min.", "BoltzTraP2, band interpolation and Boltzmann transport, 5 runs (20 atoms, 35 bands): from 7 s (44 irreducible k-points) to 27 s (1,296 irreducible k-points) on 4 vCPUs (AMD EPYC), summing to 61 s.", "Together these used 5.2 vCPU-hours."]}}